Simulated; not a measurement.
{"step": "Al(C2H5)3I* + Cu* → Al(C2H5)2I* + Cu(C2H5)*", "face": "θ-CuAl₂(001)", "about": "Part of a network of reactions for the thermal atomic layer deposition of CuAl2 on itself. The slab was cut from the crystal at rev-vdW-DF2's lattice (a = 6.044, c = 4.870 Å), and is 7.1 Å thick, with its lowest 55% of atoms held and Al outermost. In rev-vdW-DF2 it had the lowest surface energy of 29 endings of 9 low-index faces that aren't polar, each in its smallest cell, at chemical potentials midway between those of the film's equilibria with its two neighbouring solids. In rev-vdW-DF2's tests of this slab with Cl, CO and an adatom, a finer k-mesh than the energies' moved an energy of adsorption by up to 0.07 eV (5.8%), a wider cell (where the site was the same) by 0.02 eV (1.8%), and more held layers by 0.10 eV (8.0%), where the percentages are of those energies' mean size. The film is taken to be this form of the crystal, though it may grow in another, or be amorphous.", "method": "Plane-wave PAW DFT in our DFT code. rev-vdW-DF2 made the structures and vibrations, from starts that learned potentials proposed, and r²SCAN+rVV10, optB88-vdW and RPBE are single points on those structures. optB88-vdW is close kin to rev-vdW-DF2, so their agreement shows little, and RPBE has no dispersion, so it binds large fragments too weakly. A star marks what is adsorbed. Each fragment is alone in its cell on a clean face, where a film that grows is crowded and rough. Energies are electronic, with no zero-point energy unless they say so. The slab is Al64Cu24, with its lowest 48 atoms held, in a cell of 1.46 nm² by 27.5 Å, with a dipole correction. Its k-mesh is 3×3 for structures and 3×3 for energies, which are extrapolated from a Gaussian smearing of 0.2 eV. Each energy had a search for lower electronic states. rev-vdW-DF2's also tested for a magnet, and the other methods have spin only where it found one. Wavenumbers are with the slab held still, so by the reduced mass the stretch of a bond to one of its atoms is too low, by up to about half where that atom is much the lighter. Reactants and products are each at their lowest found, and apart, from runs that aren't among those timed here. Atoms count as bonded within 1.22 times the sum of their covalent radii plus 0.1 Å, and hollows of different stacking aren't told apart.", "search": "The learned potential PET-MAD began 36 scans and 80 guesses with the bonds half made, and refined the lowest, which it also tried at 24 other places. Another learned potential climbed from 32 copies of the lowest tops. DFT tried 2 of the lowest paths, and a lower one may exist. Moves between sites and conformers are taken to be faster than the step. One calculator jumped between all these structures, which is the likely cause of any warning on its trajectory's energy.", "known_errors": ["Against 15 barriers of small molecules on Ru, Rh, Ir and NiAl, derived from measurements (three are those of functionals that match molecular beams, one of them RPBE), the mean absolute error was 0.41 eV (46% of the mean size) in rev-vdW-DF2, 0.50 (55%) in r²SCAN+rVV10, 0.35 (39%) in optB88-vdW and 0.16 (18%) in RPBE. On average rev-vdW-DF2 put the 7 from the gas 0.56 eV (77%) too low, the 5 splittings on the surface 0.29 eV (31%) too low and the 3 recombinations 0.28 eV (22%) too high. In rev-vdW-DF2, 29 differences between them of over 0.2 eV (0.87 on average) were 58% off, and 86% had the right sign. So rev-vdW-DF2 missed our pass mark (0.2 eV and 25%, with differences under 50% off and 85% right in sign). RPBE met it. Trends between faces are barely tested. No measured case had a halogen, a precursor or a large ligand, or was on Mo or a silicide.", "In all 26 whole reactions that were checked against tabulated enthalpies (of metal halides, carbonyls and RuO₄), all four methods put the way from the gaseous precursor to the film too far uphill, by a mean 1.6 to 1.9 eV a molecule (47% to 57% of the mean size). Their spread doesn't show this error, and how it's shared among the steps is unknown.", "A random 162 steps were searched again on PET-MAD alone, about three times as hard and from another seed. In rev-vdW-DF2 its top was over 0.1 eV lower (about 14% of a typical barrier) in 24, and that much higher in 11. Only 10 of the lower ones were converged saddles that lead to the products, and those were at most 0.5 eV lower.", "As a test of the program alone, VASP made r²SCAN+rVV10 single points on the same structures for 1099 steps of smaller fragments without spin. Its barriers differed from our DFT code's by a mean 0.004 eV (0.6% of their mean size), and by at most 0.03."], "outcome": "The top is a saddle that was converged on DFT's forces, with a negative curvature along its mode. DFT relaxations from its two sides gave the structures before and after it. Those could stop at 0.05 eV/Å, so either may be a shelf and no true minimum. It's the highest point of a path of several stages, not all of which DFT followed.", "top_above_the_reactants_eV": {"r²SCAN+rVV10": 0.87, "optB88-vdW": 0.76, "RPBE": 0.63}, "reaction_energy_eV": {"rev-vdW-DF2": -0.34, "r²SCAN+rVV10": -0.28, "optB88-vdW": -0.23, "RPBE": -0.48, "range": "0.25 eV, 75% of their mean size (0.11 eV without RPBE)", "signs": "agree"}, "rates": {"about": "By transition-state theory, at kT/h over the highest in free energy of the top and the two sides, with no tunnelling, diffusion or count of equivalent paths. Where two fragments meet, a constant is per site, and is to be multiplied by both coverages. The adsorbate's atoms vibrate harmonically on a rigid slab, with imaginary modes and those under 50 cm⁻¹ raised to that, which understates the entropy of what is loosely bound.", "°C": [200, 300, 400], "forward": {"rev-vdW-DF2_zero_point_change_to_the_top_eV": 0.0, "rev-vdW-DF2_prefactor_over_the_top_at_300_°C_per_s": "3.0e+12", "log10_rate_constant_per_s": {"rev-vdW-DF2": [4.7, 6.1, 7.1], "r²SCAN+rVV10": [3.2, 4.8, 6.0], "optB88-vdW": [4.3, 5.7, 6.7], "RPBE": [5.7, 6.9, 7.8], "range": [2.5, 2.1, 1.8], "range_without_RPBE": [1.5, 1.3, 1.1]}}, "backward": {"rev-vdW-DF2_zero_point_change_to_the_top_eV": 0.0, "rev-vdW-DF2_prefactor_over_the_top_at_300_°C_per_s": "5.5e+11", "log10_rate_constant_per_s": {"rev-vdW-DF2": [0.4, 2.3, 3.7], "r²SCAN+rVV10": [-0.6, 1.6, 3.1], "optB88-vdW": [1.1, 3.0, 4.3], "RPBE": [-0.1, 2.0, 3.4], "range": [1.7, 1.4, 1.2], "range_without_RPBE": [1.7, 1.4, 1.2]}}}, "in_rev-vdW-DF2": {"apart": {"Al(C2H5)3I*": "C to 1 Al; I to 1 Al", "Cu*": "Cu to 4 Al and 2 Cu", "Al(C2H5)2I*": "Al to 2 Al; I to 1 Al", "Cu(C2H5)*": "Cu to 4 Al and 1 Cu"}, "along_the_path": {"before": {"eV_against_the_top_on_the_structures_mesh": -0.59, "parting_Al1–C2_Å": 2.15, "forming_C2–Cu24_Å": 2.12, "bonded": "I to 1 Al; Cu to 3 Al"}, "top": {"eV_against_the_top_on_the_structures_mesh": 0.0, "parting_Al1–C2_Å": 2.94, "forming_C2–Cu24_Å": 2.01, "bonded": "I to 1 Al; Cu to 3 Al"}, "after": {"eV_against_the_top_on_the_structures_mesh": -0.99, "parting_Al1–C2_Å": 4.0, "forming_C2–Cu24_Å": 2.31, "bonded": "Al to 3 Al; C to 1 Al; I to 1 Al; Cu to 3 Al"}}, "at_the_top": {"bonds_to_the_slab_Å": {"I23–Al(s)": [2.95], "Cu24–Al(s)": [2.37, 2.44, 2.71]}, "own_bonds_Å": {"C2–C5": 1.53, "Al1–C9": 1.98, "C9–C12": 1.53, "Al1–C16": 2.0, "C16–C19": 1.53, "Al1–I23": 2.78, "Al1–Cu24": 2.47, "C2–Cu24": 2.01, "I23–Cu24": 2.82}, "bader_charge_e": -1.3, "bader_charges_e": {"Al1": 2.06, "C2": -0.23, "C5": 0.03, "C9": -0.65, "C12": 0.04, "C16": -0.64, "C19": 0.03, "I23": -0.6, "Cu24": -0.99}, "work_function_eV": {"clean": 4.06, "with_it": 4.21}, "largest_move_of_a_slab_atom_Å": 0.68, "wavenumbers_cm-1": "67i 21 30 40 44 51 55 63 81 89 91 110 117 130 138 156 166 202 210 217 235 244 269 302 445 516 561 581 602 642 866 888 900 909 927 941 970 978 998 1113 1117 1179 1193 1202 1218 1346 1355 1366 1376 1392 1397 1425 1435 1440 1445 1451 1458 2839 2849 2887 2895 2907 2915 2928 2932 2945 2964 2977 2981 2991 2995 3008", "structure_Å": "Al1 0.00 0.00 3.68; C2 -0.13 -2.90 3.22; H3 -0.69 -2.52 4.08; H4 -0.89 -3.37 2.56; C5 0.92 -3.92 3.66; H6 0.47 -4.69 4.33; H7 1.74 -3.46 4.22; H8 1.36 -4.45 2.81; C9 -0.46 -0.40 5.56; H10 -1.49 -0.79 5.58; H11 -0.53 0.60 6.04; C12 0.46 -1.30 6.40; H13 0.11 -1.37 7.45; H14 0.50 -2.32 6.00; H15 1.49 -0.91 6.43; C16 -0.51 1.84 3.08; H17 -0.06 1.99 2.07; H18 -1.61 1.86 2.95; C19 -0.05 2.97 4.02; H20 -0.51 2.88 5.01; H21 -0.32 3.96 3.62; H22 1.04 2.96 4.15; I23 2.76 -0.15 3.33; Cu24 0.77 -1.60 1.96; Al(s) 2.37 -0.07 0.41; Al(s) 1.63 -2.80 0.02; Al(s) -0.54 -0.57 0.28"}}, "notes": ["Past the top further bonds part, to give Al(C2H5)2* + Cu(C2H5)I*, so the path doesn't end at the equation's products, and any backward rate follows only from detailed balance."], "doubts": ["Some of these results are doubtful; see the notes after them."], "notes_on_the_results": {"doubts": ["Cu* moves distant atoms of the slab by up to 0.63 Å, so its energy may include a change of the face itself."]}, "run_times": ["a search for a fragment's poses with the learned potential PET-MAD (111 atoms): 938 s on 16 vCPUs (AMD EPYC).", "a search for a step's saddles with the learned potential PET-MAD (112 atoms): 4,587 s on 16 vCPUs (AMD EPYC).", "rev-vdW-DF2 search for a saddle and its ends in our DFT code, with the learned potential PET-MAD choosing the steps (112 atoms): 1,806 s on 32 vCPUs (AMD EPYC).", "rev-vdW-DF2 relaxation of a slab in our DFT code (88 atoms): 45 s on 16 vCPUs (AMD EPYC).", "rev-vdW-DF2 single point on a slab in our DFT code, with a search for lower electronic states, 3 runs (88 to 112 atoms): 40 to 341 s each on 16 vCPUs (AMD EPYC).", "r²SCAN+rVV10 single point on a slab in our DFT code, with a search for lower electronic states, 2 runs (88 to 112 atoms): 124 to 166 s each on 16 vCPUs (AMD EPYC).", "optB88-vdW single point on a slab in our DFT code, with a search for lower electronic states, 2 runs (88 to 112 atoms): 56 to 66 s each on 16 vCPUs (AMD EPYC).", "RPBE single point on a slab in our DFT code, with a search for lower electronic states, 2 runs (88 to 112 atoms): 32 to 203 s each on 16 vCPUs (AMD EPYC, Intel Xeon).", "searches for saddles and their ends with a learned potential, and not DFT (112 atoms): 37 s on one shared H100.", "rev-vdW-DF2 force constants of an adsorbate by finite differences in our DFT code, 4 runs (112 atoms): 916 to 2,405 s each on 16 vCPUs (AMD EPYC, Intel Xeon)."]}